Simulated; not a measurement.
{"formula": "MgZr5Ru6", "space_group": "Immm", "property": "orbital make-up of the electronic states", "method": {"name": "r²SCAN, with Löwdin's projections of the states", "program": "our DFT code", "known_error": "In our tests on 61 crystals, our DFT code and VASP agreed within 0.05 eV on a centre and 1 point on a share nine times in ten, but another choice of orbitals often changes a share by 10 to 60% of itself, and typically moves a centre by 0.1 eV, or by 0.3 for an early metal's d and 0.7 for a metal's p."}, "notes": ["Our DFT code projects the states on free atoms' orbitals, made orthogonal by Löwdin's method, and our own script averages over energy, so counts and shares are approximate.", "A shell's centre is the mean energy of the middle 80% of its filled states, over all its element's atoms, and its marks are the means around their 10% and 90% points. Its count includes its share of the bonds, so a formally empty shell has one too.", "Energies are from the Fermi level, and states are counted down to −12 eV, or −17 for Zr 4d. A shell may have gaps between its marks, so its centre is a mean and needn't be a level. Weight in a distant band can pull a mark far out, and the centre too.", "Densities of states are of both spins, and are converged to about 5%, except beside narrow peaks and in dips. Those at the Fermi level are averaged over about 0.1 eV, so beside a steep edge they take in its tail.", "The rest of the states lies in shells that aren't named, such as most elements' outer s, or in no orbital, as between the atoms. Most metals' empty p shells aren't projected on, so their neighbours' counts and shares take in part of that weight."], "values": {"filled_shells": {"Zr 4d": {"electrons_per_atom": 2.9, "centre_eV": -2.56, "lower_mark_eV": -4.0, "upper_mark_eV": -0.8}, "Ru 4d": {"electrons_per_atom": 7.5, "centre_eV": -2.23, "lower_mark_eV": -3.7, "upper_mark_eV": -0.9}}, "states_at_the_fermi_level_per_eV_per_atom": 0.33, "mean_states_per_eV_per_atom_in_ranges_from_the_fermi_level": {"−1.5 to 0 eV": 1.0, "−0.3 to 0 eV": 0.42, "0 to 0.3 eV": 0.26, "0 to 1.5 eV": 0.42}, "shares_at_the_fermi_level_percent": {"Ru 4d": 38, "Zr 4d": 30, "the rest": 31}, "states_at_the_fermi_level_per_eV_per_atom_of_its_element": {"Zr 4d": 0.24, "Ru 4d": 0.25}}, "structure": {"cell": {"a": 4.572, "b": 6.485, "c": 13.678}, "sites": [["Mg", "2a", 0, 0, 0], ["Zr", "2d", 0.5, 0, 0.5], ["Zr", "4i", 0, 0, 0.3314], ["Zr", "4j", 0.5, 0, 0.1584], ["Ru", "4h", 0, 0.2422, 0.5], ["Ru", "8l", 0, 0.2532, 0.1687]], "relaxed_in": "r²SCAN", "starting_structure": "a calculated one from the Alexandria database"}, "ground_state": {"method": "r²SCAN", "program": "our DFT code", "energy_above_hull_meV_per_atom": 0, "magnetic_order": "none"}, "notes_on_the_results": {"notes": ["Within 1.5 eV of the Fermi level the density of states, per eV and atom and averaged over about 0.1 eV, is highest (1.76) at the lower end of that range. Within 1.5 eV of the Fermi level it is lowest (0.14) at +0.75 eV."]}, "run_times": {"this_property": ["Our DFT code, r²SCAN single point with density of states (12 atoms, 8×8×8 k-mesh, 15×15×15 k-mesh for the density of states): 62 s on 16 vCPUs (AMD EPYC)."]}}